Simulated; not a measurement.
{"formula": "BaLaIn4", "space_group": "F-43m", "property": "orbital make-up of the electronic states", "method": {"name": "r²SCAN, with Löwdin's projections of the states", "program": "our DFT code", "known_error": "In our tests on 61 crystals, our DFT code and VASP agreed within 0.05 eV on a centre and 1 point on a share nine times in ten, but another choice of orbitals often changes a share by 10 to 60% of itself, and typically moves a centre by 0.1 eV, or by 0.3 for an early metal's d and 0.7 for a metal's p."}, "notes": ["Our DFT code projects the states on free atoms' orbitals, made orthogonal by Löwdin's method, and our own script averages over energy, so counts and shares are approximate.", "A shell's centre is the mean energy of the middle 80% of its filled states, over all its element's atoms, and its marks are the means around their 10% and 90% points. Its count includes its share of the bonds, so a formally empty shell has one too.", "Energies are from the Fermi level, and states are counted down to −12 eV, or −17 for Ba 5p, La 5d, In 5s and In 5p. A shell may have gaps between its marks, so its centre is a mean and needn't be a level. Weight in a distant band can pull a mark far out, and the centre too.", "Densities of states are of both spins, and are converged to about 5%, except beside narrow peaks and in dips. Those at the Fermi level are averaged over about 0.1 eV, so beside a steep edge they take in its tail.", "The rest of the states lies in shells that aren't named, such as most elements' outer s, or in no orbital, as between the atoms. Most metals' empty p shells aren't projected on, so their neighbours' counts and shares take in part of that weight.", "The empty d shell of Ba is projected on for the shares, and not for the counts.", "The d shells of Ba and La are wide enough to take in part of the neighbours' states, so their weight in the filled states and at the Fermi level can be too high.", "The f shell of La is empty in the free atom, so its count is mixed in from other states, and its weight in the filled states and at the Fermi level depends much on the projection.", "These states are calculated without spin–orbit coupling, which would split Ba 5p and In 5p."], "values": {"filled_shells": {"Ba 5p": {"electrons_per_atom": 5.9, "centre_eV": -13.92, "lower_mark_eV": -14.1, "upper_mark_eV": -13.4}, "La 5d": {"electrons_per_atom": 2.3, "centre_eV": -1.69, "lower_mark_eV": -5.7, "upper_mark_eV": -0.3}, "La 4f": {"electrons_per_atom": 0.1, "centre_eV": -1.05, "lower_mark_eV": -3.5, "upper_mark_eV": -0.2}, "In 5s": {"electrons_per_atom": 1.2, "centre_eV": -5.38, "lower_mark_eV": -8.1, "upper_mark_eV": -2.3}, "In 5p": {"electrons_per_atom": 2.2, "centre_eV": -2.63, "lower_mark_eV": -7.3, "upper_mark_eV": -0.5}}, "states_at_the_fermi_level_per_eV_per_atom": 0.48, "mean_states_per_eV_per_atom_in_ranges_from_the_fermi_level": {"−1.5 to 0 eV": 0.58, "−0.3 to 0 eV": 0.46, "0 to 0.3 eV": 0.72, "0 to 1.5 eV": 1.06}, "shares_at_the_fermi_level_percent": {"In 5p": 40, "La 5d": 28, "Ba 5d": 18, "In 5s": 6, "La 4f": 3, "the rest": 4}, "states_at_the_fermi_level_per_eV_per_atom_of_its_element": {"Ba 5d": 0.52, "La 5d": 0.81, "La 4f": 0.1, "In 5s": 0.044, "In 5p": 0.29}}, "structure": {"cell": {"a": 8.856}, "sites": [["Ba", "4a", 0, 0, 0], ["La", "4c", 0.25, 0.25, 0.25], ["In", "16e", 0.6247, 0.6247, 0.6247]], "relaxed_in": "r²SCAN", "starting_structure": "a calculated one from the Alexandria database"}, "ground_state": {"method": "r²SCAN", "program": "our DFT code", "energy_above_hull_meV_per_atom": 90, "magnetic_order": "none"}, "notes_on_the_results": {"notes": ["Within 1.5 eV of the Fermi level the density of states, per eV and atom and averaged over about 0.1 eV, is highest (6.51) at the upper end of that range. Within 1.5 eV of the Fermi level it is lowest (0.24) at +0.45 eV."]}, "run_times": {"this_property": ["Our DFT code, r²SCAN single point with density of states, 2 runs (6 atoms, 7×7×7 k-mesh, 13×13×13 k-mesh for the density of states): 33 to 36 s each on 4 vCPUs (AMD EPYC).", "Of these, the runs added for the analysis of the shells (methods run: r²SCAN) used 2.2 vCPU-minutes.", "Of these, the runs added for the analysis of the Fermi level (methods run: r²SCAN) used 2.4 vCPU-minutes.", "A calculation may also rest on runs that weren't added for it."]}}